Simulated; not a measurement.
{"formula": "NiPd6Cu2", "space_group": "Fmmm", "property": "electric field gradients and quadrupole couplings", "method": {"name": "r²SCAN", "program": "our DFT code", "known_error": "These runs use our DFT code's usual PAW data, as the ground state did."}, "notes": ["The gradients are for atoms at rest. Vzz is the tensor's principal value of largest size. A coupling is the size of eQVzz/h, for the isotope's tabulated quadrupole moment Q (Stone, IAEA, INDC(NDS)-0833, 2021). A site's number counts its element's sites in the structure's order.", "The gradients are those of the magnetic state, whose order, uneven filling of the orbitals or slight distortion can give a site a gradient or an asymmetry that the structure's symmetry forbids. Where it makes a site's atoms differ, the largest is given. An NQR line leaves out the hyperfine field of that order, which would split it.", "The remaining notes are on the crystal's structure and ground state.", "r²SCAN can give a metal moments that are too large, or that the real one lacks, and can choose the wrong order."], "caution": "Some of these results are doubtful; see the notes after them.", "values": {"sites": {"Ni": {"Vzz_1e21_V_per_m2": 2.76, "asymmetry": 0.85, "isotope": "61Ni", "quadrupole_coupling_size_MHz": 10.8, "highest_NQR_line_MHz": 6.03}, "Pd1": {"Vzz_1e21_V_per_m2": 2.24, "asymmetry": 0.11, "isotope": "105Pd", "quadrupole_coupling_size_MHz": 35.8, "highest_NQR_line_MHz": 10.7}, "Pd2": {"Vzz_1e21_V_per_m2": 2.28, "asymmetry": 0.28, "isotope": "105Pd", "quadrupole_coupling_size_MHz": 36.3, "highest_NQR_line_MHz": 10.7}, "Cu": {"Vzz_1e21_V_per_m2": -0.83, "asymmetry": 0.51, "Vzz_axis": "at 49° to its shortest bond (to Pd)", "isotope": "63Cu", "quadrupole_coupling_size_MHz": 4.39, "highest_NQR_line_MHz": 2.29}}}, "structure": {"cell": {"a": 3.898, "b": 10.944, "c": 11.647}, "sites": [["Ni", "4a", 0, 0, 0], ["Pd", "8h", 0, 0.3429, 0], ["Pd", "16m", 0, 0.1583, 0.1658], ["Cu", "8i", 0, 0, 0.3318]], "relaxed_in": "r²SCAN", "starting_structure": "a calculated one from the Alexandria database"}, "ground_state": {"method": "r²SCAN", "program": "our DFT code", "energy_above_hull_meV_per_atom": 2, "magnetic_order": "ferromagnetic", "kind_of_order_is_decided_in_this_method": false}, "notes_on_the_results": {"notes": ["The gradient at Pd1 and Pd2 is what is left of large parts that cancel. In our repeats of gradients over 0.3 × 10²¹ V/m² that passed our other checks, our DFT code's and VASP's sizes differed by over a quarter at 3 of 36 sites of Pd.", "The gradient at Ni is less sure than the known error says. In our repeats of gradients over 0.3 × 10²¹ V/m² that passed our other checks, our DFT code's and VASP's sizes differed by over a quarter at 17 of 48 sites of Ni, against 4% of the sites of most other elements.", "At Ni, Pd1 and Pd2, a coarser mesh of k-points may change the gradient by up to a quarter, or by 0.04 × 10²¹ V/m² where it is small.", "Where the asymmetry is near 1, Vzz's sign and axis say little.", "The remaining notes are on the crystal's structure and ground state.", "A distortion to a lower symmetry shifts atoms by up to 0.01 Å, which is averaged out in the structure that is given."]}, "run_times": {"this_property": ["Our DFT code, r²SCAN single point with electric field gradients (18 atoms, 784 k-points, spin-polarised): 1.9 min on 60 vCPUs (Intel Xeon).", "Our DFT code, r²SCAN single point with electric field gradients on a coarser k-mesh as a check, 3 runs (18 atoms, 384 k-points, spin-polarised): 4.2 to 8.0 min each on 16 vCPUs (Intel Xeon), summing to 17 min.", "Our DFT code, r²SCAN search for the lowest filling of the orbitals with electric field gradients on a coarser k-mesh as a check (18 atoms, 384 k-points, spin-polarised): 6.0 min on 16 vCPUs (Intel Xeon).", "Together these used 7.9 vCPU-hours."]}}